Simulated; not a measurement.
{"reaction": "Y(OtBu)3 → Y(OH)(OtBu)2 + Me2C=CH2", "what": "Loss of an alkene from OtBu in tris(tert-butoxo)yttrium, in the gas", "ligands": {"OtBu": "tert-butoxo", "OH": "hydroxo"}, "about": "Each species is calculated as one uncharged molecule in vacuum, in its lowest form found, whatever its form in a real solid, liquid or vapour. Molecules are chosen to fill series, and some have never been made.", "series": ["Loss of an alkene from OtBu in M(OtBu)3, in the gas", "Loss of an alkene from X in YX3, in the gas"], "method": {"program": "The DFT code, in Gaussian basis sets, with all electrons and scalar relativity (X2C).", "structures": "Shapes, conformers and spins were searched with the learned potential OrbMol-v2. The lowest few of each spin were then relaxed in PBE0-D3(BJ), which also gave the harmonic vibrations. That used x2c-TZVPPall on C and H, and the energies' basis on other atoms.", "energies": "Single points on those structures, each with a search for lower electronic states, in x2c-TZVPPall (quadruple zeta from K on) with added diffuse functions, and with no counterpoise correction. Open shells are unrestricted, and so is a singlet where that lowers it. Each species has the spin that is lowest in ωB97M-V, which is the main method. ωB97M(2) is a double hybrid.", "CCSD(T)": "On restricted Hartree–Fock orbitals, in x2c-TZVPPall, plus MP2's change on going to x2c-QZVPPall with added diffuse functions. Hf to Hg instead have cc-pwCVTZ-PP and cc-pwCVQZ-PP, with core potentials. The valence is correlated, with any shells just under it, and the rest is frozen. It isn't extrapolated to a complete basis.", "thermal_terms": "An ideal gas at 1 bar, of rigid rotors with PBE0-D3(BJ)'s unscaled harmonic vibrations. The entropy of modes under about 100 cm⁻¹ is damped by Grimme's formula. Only one conformer counts, so entropies and free energies of floppy molecules are rough. All the methods share these terms, and the spin–orbit shift.", "charges_and_bond_orders": "Intrinsic charges and spin populations come from the DFT code's own form of intrinsic atomic orbitals, and bond orders are Wiberg–Mayer indices in similar orbitals.", "spin_orbit_coupling": "Its shift is that of self-consistent two-component PBE0, in a triple-zeta basis with spin–orbit core potentials on heavy atoms. A light degenerate radical has its first-order lowering instead, and a free F, Cl or Br atom has its hydride's shift plus that lowering (an atom's from the DFT code's built-in PBE atom)."}, "check_against_measurements": "This kind of step is unchecked, as the check had no such case. On 16 measured enthalpies of reductive elimination (of H2, CH4, SiH4 or a halogen, mostly from groups 13 and 14), ωB97M-V is off by a mean of 11 kJ/mol (3.7%), and passes the marks that were set beforehand.", "check_of_the_search": "Of 139 random reactions that were searched again, with 2.5 times the effort and other random starts, 0 of 263 species and 2 of 32 saddles came out over 4 kJ/mol lower. The largest fall in a barrier was 41 kJ/mol (13%). The reaction enthalpies moved by a mean of 0.1 kJ/mol (0.04%). That leaves out 1 whose repeat hadn't ended.", "products_less_reactants": {"enthalpy_at_298_K_kJ_per_mol": {"ωB97M-V": 65.1, "PBE0-D3(BJ)": 71.7, "r²SCAN-D4": 68.4, "ωB97M(2)": 69.1, "CCSD(T)": 66.7}, "agreement": "The 5 values agree on its sign. They span 7 kJ/mol, or 10% of ωB97M-V's.", "its_parts_kJ_per_mol": {"ωB97M-V electronic energy": 75.1, "spin–orbit shift": 0.0, "PBE0-D3(BJ) zero-point energy": -12.0, "heating to 298 K": 2.0}, "PBE0-D3(BJ)_entropy_at_298_K_J_per_mol_K": 180, "ωB97M-V_Gibbs_energy_at_1_bar_kJ_per_mol": {"298 K": 12, "500 K": -28, "700 K": -67}, "D3(BJ)_dispersion's_part_of_PBE0's_value_kJ_per_mol": 12.4}, "barrier": {"path": "One step, in the reactant's spin, in which a hydrogen moves from the alkyl group's second carbon to the ligand's donor atom, whose bond to that group breaks. No other mechanism was searched, and one may be faster.", "search": "It's the lowest found in 48 tries with the learned potential OrbMol-v2, refined in PBE0-D3(BJ). It was followed downhill to both sides in PBE0-D3(BJ) too.", "check_against_measurements": "This kind of step is unchecked, as the check had no such case. A check on 9 measured activation energies (of β-hydride elimination from alkyls of B, Al and Ga, and of the decay of SiH4, Si2H6 and GeH4) missed its marks, as only 5 gave a saddle in PBE0. With ωB97M-V added for such saddles, 9 of the same cases give one, and ωB97M-V is off by a mean of 10 kJ/mol (6.3%), and most on Si2H6, whose saddle lies under its products. Its changes between like molecules are 83% off, and too few are clear for a verdict.", "from_the_separate_reactants_to_the_saddle_without_tunnelling": {"enthalpy_at_298_K_kJ_per_mol": {"ωB97M-V": 274.8, "PBE0-D3(BJ)": 267.0, "r²SCAN-D4": 252.6, "ωB97M(2)": 276.3, "CCSD(T)": 280.2}, "agreement": "The 5 values agree on its sign. They span 28 kJ/mol, or 10% of ωB97M-V's.", "its_parts_kJ_per_mol": {"ωB97M-V electronic energy": 294.9, "spin–orbit shift": 0.0, "PBE0-D3(BJ) zero-point energy": -20.8, "heating to 298 K": 0.7}, "PBE0-D3(BJ)_entropy_at_298_K_J_per_mol_K": -4, "ωB97M-V_Gibbs_energy_at_1_bar_kJ_per_mol": {"298 K": 276, "500 K": 277, "700 K": 279}, "D3(BJ)_dispersion's_part_of_PBE0's_value_kJ_per_mol": -4.5}, "saddle_in_PBE0-D3(BJ)": {"imaginary_wavenumber_cm⁻¹": 2000, "breaking": [{"bond": "C–H", "length_Å": 1.397, "order": 0.4}, {"bond": "O–C", "length_Å": 1.883, "order": 0.45}], "forming": [{"bond": "O–H", "length_Å": 1.241, "order": 0.39}], "moving_hydrogen's_intrinsic_charge_e": 0.34, "centre's_intrinsic_charge_e": 1.4, "atoms_Å": "Y 0.000 0.000 0.000; C 1.853 1.618 3.377; C 2.140 0.304 2.657; C 1.938 -0.867 3.612; C 3.569 0.303 2.124; O 1.253 0.173 1.587; H 2.521 1.762 4.229; H 0.823 1.628 3.740; H 1.985 2.458 2.692; H 2.130 -1.810 3.095; H 2.609 -0.804 4.471; H 0.909 -0.879 3.977; H 3.770 -0.630 1.592; H 4.299 0.404 2.930; H 3.710 1.131 1.426; C 0.128 -0.751 -4.174; C 1.108 -0.051 -3.237; C 1.318 1.391 -3.688; C 2.440 -0.793 -3.225; O 0.575 -0.047 -1.946; H 0.505 -0.782 -5.198; H -0.830 -0.227 -4.175; H -0.042 -1.777 -3.840; H 2.010 1.897 -3.013; H 0.368 1.929 -3.676; H 1.727 1.439 -4.699; H 3.134 -0.306 -2.538; H 2.896 -0.817 -4.217; H 2.292 -1.823 -2.892; C -3.276 1.123 -1.757; C -3.518 -0.094 -0.922; C -4.447 -0.022 0.160; C -3.290 -1.407 -1.601; O -2.040 -0.031 0.242; H -2.328 1.071 -2.294; H -4.081 1.197 -2.497; H -3.301 2.024 -1.145; H -3.176 0.007 0.740; H -4.994 -0.924 0.408; H -4.986 0.910 0.294; H -3.313 -2.223 -0.881; H -4.101 -1.567 -2.319; H -2.347 -1.428 -2.149"}}, "rates": {"method": "Transition-state theory for this one path, with no tunnelling or recrossing. It's capped where the step or its reverse would outrun the collisions of hard spheres 5 Å across. It's the forward rate alone, in the high-pressure limit, so a small molecule at a reactor's pressure can be far slower, and a surface far faster. The rates aren't checked against measurements, and an error of 10 kJ/mol changes one 8-fold at 300 °C. The methods share their entropies, whose error can be tenfold too, and isn't in the spread.", "200 °C": {"log10_of_the_rate_per_s": {"ωB97M-V": -17.6, "PBE0-D3(BJ)": -16.8, "r²SCAN-D4": -15.2, "ωB97M(2)": -17.8, "CCSD(T)": -18.2}, "spread_across_methods_in_powers_of_ten": 3.0, "in_ωB97M-V": {"set_by": "the saddle", "ΔH_kJ_per_mol": 276, "log10_of_the_prefactor_of_exp(−ΔH/RT)_per_s": 12.8}}, "300 °C": {"log10_of_the_rate_per_s": {"ωB97M-V": -12.2, "PBE0-D3(BJ)": -11.5, "r²SCAN-D4": -10.2, "ωB97M(2)": -12.4, "CCSD(T)": -12.7}, "spread_across_methods_in_powers_of_ten": 2.5, "in_ωB97M-V": {"set_by": "the saddle", "ΔH_kJ_per_mol": 276, "log10_of_the_prefactor_of_exp(−ΔH/RT)_per_s": 12.9}}, "400 °C": {"log10_of_the_rate_per_s": {"ωB97M-V": -8.5, "PBE0-D3(BJ)": -7.9, "r²SCAN-D4": -6.7, "ωB97M(2)": -8.6, "CCSD(T)": -8.9}, "spread_across_methods_in_powers_of_ten": 2.1, "in_ωB97M-V": {"set_by": "the saddle", "ΔH_kJ_per_mol": 276, "log10_of_the_prefactor_of_exp(−ΔH/RT)_per_s": 13.0}}}, "species": [{"species": "Y(OtBu)3", "name": "tris(tert-butoxo)yttrium", "formula": "C12H27O3Y", "spin": "singlet", "starts_relaxed": {"by the learned potential": 48, "by DFT, until clearly higher": 2}, "in_PBE0-D3(BJ)": {"bonds_to_the_centre": [{"ligand": "OtBu", "count": 3, "distances_Å": {"Y–O": 2.025}, "bond_order": 0.89, "relaxed_force_constant_N_per_m": 291, "ligand's_intrinsic_charge_e": -0.47}], "angles_degrees": {"O–Y–O": [120]}, "centre's_charge_e": {"intrinsic": 1.4, "Bader": 2.24}, "dipole_moment_D": 0.1, "highest_filled_level_eV": -7.08, "orbital_gap_eV": 5.69, "zero_point_energy_kJ_per_mol": 983.6, "entropy_at_298_K_J_per_mol_K": 696, "strongest_harmonic_infrared_bands_[cm⁻¹,km/mol]": [[1048, 858], [1235, 830], [3041, 206], [3124, 289], [3129, 265]], "atoms_Å": "Y 0.000 0.000 0.000; C 1.341 1.632 3.609; C 1.727 0.319 2.937; C 1.372 -0.854 3.846; C 3.220 0.308 2.627; O 1.012 0.196 1.743; H 1.874 1.771 4.552; H 0.269 1.648 3.812; H 1.581 2.473 2.954; H 1.635 -1.796 3.361; H 1.904 -0.798 4.798; H 0.299 -0.859 4.049; H 3.492 -0.625 2.128; H 3.819 0.401 3.535; H 3.470 1.136 1.961; C 0.738 -0.630 -4.062; C 1.709 -0.232 -2.955; C 2.339 1.120 -3.273; C 2.797 -1.290 -2.806; O 1.009 -0.130 -1.750; H 1.244 -0.720 -5.025; H -0.051 0.119 -4.154; H 0.273 -1.589 -3.825; H 3.019 1.414 -2.471; H 1.562 1.883 -3.364; H 2.901 1.089 -4.209; H 3.477 -1.015 -1.997; H 3.377 -1.400 -3.724; H 2.349 -2.257 -2.565; C -4.002 1.111 -0.425; C -3.413 -0.228 0.007; C -3.890 -0.578 1.413; C -3.827 -1.320 -0.974; O -2.021 -0.127 0.010; H -3.647 1.370 -1.425; H -5.094 1.080 -0.445; H -3.693 1.897 0.267; H -3.455 -1.529 1.730; H -4.977 -0.665 1.457; H -3.575 0.193 2.118; H -3.396 -2.277 -0.673; H -4.913 -1.430 -1.016; H -3.465 -1.080 -1.976"}}, {"species": "Y(OH)(OtBu)2", "name": "bis(tert-butoxo)(hydroxo)yttrium", "formula": "C8H19O3Y", "spin": "singlet", "starts_relaxed": {"by the learned potential": 40, "by DFT, until clearly higher": 2}, "in_PBE0-D3(BJ)": {"bonds_to_the_centre": [{"ligand": "OH", "count": 1, "distances_Å": {"Y–O": 2.029}, "bond_order": 0.9, "relaxed_force_constant_N_per_m": 295, "ligand's_intrinsic_charge_e": -0.5}, {"ligand": "OtBu", "count": 2, "distances_Å": {"Y–O": 2.023}, "bond_order": 0.9, "relaxed_force_constant_N_per_m": 292, "ligand's_intrinsic_charge_e": -0.47}], "angles_degrees": {"O–Y–O": [118, 121]}, "centre's_charge_e": {"intrinsic": 1.43, "Bader": 2.25}, "dipole_moment_D": 0.18, "highest_filled_level_eV": -7.18, "orbital_gap_eV": 5.81, "zero_point_energy_kJ_per_mol": 688.3, "entropy_at_298_K_J_per_mol_K": 586, "strongest_harmonic_infrared_bands_[cm⁻¹,km/mol]": [[602, 238], [1048, 430], [1235, 407], [1259, 185], [3124, 198]], "atoms_Å": "Y 0.000 0.000 0.000; O -0.990 -0.032 -1.771; H -1.455 -0.050 -2.600; C 3.856 -1.407 -0.797; C 3.403 -0.297 0.146; C 4.040 1.027 -0.264; C 3.788 -0.640 1.581; O 2.014 -0.173 0.064; H 4.940 -1.536 -0.771; H 3.559 -1.172 -1.821; H 3.391 -2.354 -0.513; H 3.705 1.825 0.401; H 3.748 1.282 -1.285; H 5.130 0.977 -0.219; H 3.445 0.145 2.258; H 4.869 -0.744 1.692; H 3.319 -1.579 1.882; C -1.290 1.634 3.605; C -1.662 0.297 2.973; C -1.219 -0.848 3.878; C -3.168 0.229 2.741; O -1.006 0.181 1.745; H -1.592 2.455 2.951; H -1.779 1.769 4.572; H -0.210 1.690 3.754; H -1.472 -1.807 3.421; H -1.702 -0.795 4.856; H -0.137 -0.811 4.025; H -3.433 -0.721 2.272; H -3.722 0.316 3.679; H -3.482 1.036 2.077"}}, {"species": "Me2C=CH2", "name": "isobutene", "formula": "C4H8", "smiles": "C=C(C)C", "spin": "singlet"}], "run_times": ["search over shapes, conformers and spins, with the learned potential OrbMol-v2, 3 runs (12 to 43 atoms): 18 to 350 s each on 4 vCPUs (AMD EPYC, Intel Xeon).", "PBE0-D3(BJ) relaxations and vibrations, in the DFT code, 2 runs (31 to 43 atoms): 574 to 924 s each on 16 vCPUs (AMD EPYC).", "single points in four functionals, with PBE0's charges and bond orders, in the DFT code, 3 runs (31 to 43 atoms): 218 to 429 s each on 16 vCPUs (AMD EPYC).", "PBE0-D3(BJ) relaxations and vibrations, in the DFT code (12 atoms): 16 s on 4 vCPUs (AMD EPYC).", "single points in four functionals, with PBE0's charges and bond orders, in the DFT code (12 atoms): 53 s on 4 vCPUs (AMD EPYC).", "PBE0 single points without and with spin–orbit coupling, in the DFT code, 2 runs (43 atoms): 46 to 48 s each on 16 vCPUs (AMD EPYC).", "CCSD(T) in a triple-zeta basis, and MP2 in a quadruple-zeta one, in the DFT code, 3 runs (31 to 43 atoms): 49 to 182 s each on one H200.", "PBE0 single points without and with spin–orbit coupling, in the DFT code (31 atoms): 51 s on 8 vCPUs (AMD EPYC).", "PBE0 single points without and with spin–orbit coupling, in the DFT code (12 atoms): 4 s on 4 vCPUs (AMD EPYC).", "CCSD(T) in a triple-zeta basis, and MP2 in a quadruple-zeta one, in the DFT code (12 atoms): 16 s on 8 vCPUs (AMD EPYC).", "search for the saddle point, with the learned potential OrbMol-v2 (43 atoms): 1,473 s on 4 vCPUs (AMD EPYC).", "PBE0-D3(BJ) saddle search and vibrations, in the DFT code (43 atoms): 1,602 s on 16 vCPUs (AMD EPYC)."]}